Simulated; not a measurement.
{"series": "Core levels after adsorption of SiCl4 on Ru(0001)", "what_changes": "how the surface is ended", "about": "These values are gathered from the members' own records, and the series may have further members that aren't given here. A pair of members is compared in the methods that have both. The methods disagree on it if two put it in opposite orders, each by more than any stated margin, and it's otherwise too close to tell if one is within that margin. Signs are counted likewise. A percentage is null where the mean size is within the margin. Agreement between methods doesn't show that they're right.", "quantities": [{"quantity": "Si 2p3/2 binding energy from the Fermi level, in eV", "methods_and_checks": ["Plane-wave PAW DFT in VASP 6.6.1, as the difference of total energies with and without a core hole, corrected on a surface for the hole's periodic images. Each functional takes the same structure, which r²SCAN+rVV10 in our DFT code relaxed, mostly from a learned potential's proposal. Each element's binding energies are tied to one measured line, so the functionals' agreement on their size shows little, and it's their changes between members that test them. The runs have a frozen core, and on our test molecules r²SCAN's 2p shifts of Al, Si, P and S were on average 6 to 7% larger than all-electron PySCF's, by up to 0.6 eV, and some metals' were off by as large a share or more. A small shift whose initial- and final-state parts nearly cancel can be off by a larger one. A member with unlike atoms of an element gives the sort that its note names. Unless the quantity names an element, that atom can be of another element from one member to the next, as the one that binds comes first. Outside metals each face has its own zero, its vacuum level, so a change of binding energy between faces includes that of their potentials, and spectra wouldn't show it as it stands. Members can differ in their site and coverage, and their own records have the known errors."], "members": [{"member": "bare Ru(0001)", "note": "2p3/2 of Si in SiCl4, bonded to 4 Cl; its sort is unchecked against measurements", "r²SCAN": 103.34, "RPBE": 103.02, "PBEsol": 103.01}, {"member": "Ru(0001), with a quarter layer of O in hcp hollows (2×2)", "note": "2p3/2 of Si in SiCl4, bonded to 4 Cl; its sort is unchecked against measurements", "r²SCAN": 103.43, "RPBE": 103.14, "PBEsol": 103.09}], "agreement": {"margin": 0.1, "all methods": {"on_each_member's_sign": {"agree": 2, "disagree": 0}, "on_each_pair's_order": {"agree": 0, "disagree": 0, "too_close_to_tell": 1}}, "RPBE against r²SCAN": {"on_each_member's_sign": {"agree": 2, "disagree": 0}, "on_each_pair's_order": {"agree": 0, "disagree": 0, "too_close_to_tell": 1}, "mean_difference": -0.305, "mean_absolute_difference_as_percent_of_the_mean_size": 0.3, "mean_absolute_difference_in_changes_between_members_as_percent_of_their_mean_size": null}, "PBEsol against r²SCAN": {"on_each_member's_sign": {"agree": 2, "disagree": 0}, "on_each_pair's_order": {"agree": 0, "disagree": 0, "too_close_to_tell": 1}, "mean_difference": -0.335, "mean_absolute_difference_as_percent_of_the_mean_size": 0.3, "mean_absolute_difference_in_changes_between_members_as_percent_of_their_mean_size": null}}}, {"quantity": "shift from free SiCl4's Si bonded to 4 Cl, in eV", "methods_and_checks": ["Plane-wave PAW DFT in VASP 6.6.1, as the difference of total energies with and without a core hole, corrected on a surface for the hole's periodic images. Each functional takes the same structure, which r²SCAN+rVV10 in our DFT code relaxed, mostly from a learned potential's proposal. Each element's binding energies are tied to one measured line, so the functionals' agreement on their size shows little, and it's their changes between members that test them. The runs have a frozen core, and on our test molecules r²SCAN's 2p shifts of Al, Si, P and S were on average 6 to 7% larger than all-electron PySCF's, by up to 0.6 eV, and some metals' were off by as large a share or more. A small shift whose initial- and final-state parts nearly cancel can be off by a larger one. A member with unlike atoms of an element gives the sort that its note names. Unless the quantity names an element, that atom can be of another element from one member to the next, as the one that binds comes first. Outside metals each face has its own zero, its vacuum level, so a change of binding energy between faces includes that of their potentials, and spectra wouldn't show it as it stands. Members can differ in their site and coverage, and their own records have the known errors."], "members": [{"member": "bare Ru(0001)", "note": "2p3/2 of Si in SiCl4, bonded to 4 Cl; counted from free SiCl4's Si bonded to 4 Cl; its sort is unchecked against measurements", "r²SCAN": -1.82, "RPBE": -2.02, "PBEsol": -1.81}, {"member": "Ru(0001), with a quarter layer of O in hcp hollows (2×2)", "note": "2p3/2 of Si in SiCl4, bonded to 4 Cl; counted from free SiCl4's Si bonded to 4 Cl; its sort is unchecked against measurements", "r²SCAN": -1.56, "RPBE": -1.75, "PBEsol": -1.59}], "agreement": {"margin": 0.1, "all methods": {"on_each_member's_sign": {"agree": 2, "disagree": 0}, "on_each_pair's_order": {"agree": 1, "disagree": 0}}, "RPBE against r²SCAN": {"on_each_member's_sign": {"agree": 2, "disagree": 0}, "on_each_pair's_order": {"agree": 1, "disagree": 0}, "mean_difference": -0.195, "mean_absolute_difference_as_percent_of_the_mean_size": 11.5, "mean_absolute_difference_in_changes_between_members_as_percent_of_their_mean_size": 3.8}, "PBEsol against r²SCAN": {"on_each_member's_sign": {"agree": 2, "disagree": 0}, "on_each_pair's_order": {"agree": 1, "disagree": 0}, "mean_difference": -0.01, "mean_absolute_difference_as_percent_of_the_mean_size": 1.2, "mean_absolute_difference_in_changes_between_members_as_percent_of_their_mean_size": 15.4}}}, {"quantity": "Cl 2p3/2 binding energy from the Fermi level, in eV", "methods_and_checks": ["Plane-wave PAW DFT in VASP 6.6.1, as the difference of total energies with and without a core hole, corrected on a surface for the hole's periodic images. Each functional takes the same structure, which r²SCAN+rVV10 in our DFT code relaxed, mostly from a learned potential's proposal. Each element's binding energies are tied to one measured line, so the functionals' agreement on their size shows little, and it's their changes between members that test them. The runs have a frozen core, and on our test molecules r²SCAN's 2p shifts of Al, Si, P and S were on average 6 to 7% larger than all-electron PySCF's, by up to 0.6 eV, and some metals' were off by as large a share or more. A small shift whose initial- and final-state parts nearly cancel can be off by a larger one. A member with unlike atoms of an element gives the sort that its note names. Unless the quantity names an element, that atom can be of another element from one member to the next, as the one that binds comes first. Outside metals each face has its own zero, its vacuum level, so a change of binding energy between faces includes that of their potentials, and spectra wouldn't show it as it stands. Members can differ in their site and coverage, and their own records have the known errors."], "members": [{"member": "bare Ru(0001)", "note": "2p3/2 of Cl in SiCl4, bonded to Si, and to Ru of the surface; its sort is unchecked against measurements", "r²SCAN": 200.74, "RPBE": 200.58, "PBEsol": 200.53}, {"member": "Ru(0001), with a quarter layer of O in hcp hollows (2×2)", "note": "2p3/2 of Cl in SiCl4, bonded to Si, and to Ru of the surface; its sort is unchecked against measurements", "r²SCAN": 200.28, "RPBE": 200.19, "PBEsol": 200.14}], "agreement": {"margin": 0.1, "all methods": {"on_each_member's_sign": {"agree": 2, "disagree": 0}, "on_each_pair's_order": {"agree": 1, "disagree": 0}}, "RPBE against r²SCAN": {"on_each_member's_sign": {"agree": 2, "disagree": 0}, "on_each_pair's_order": {"agree": 1, "disagree": 0}, "mean_difference": -0.125, "mean_absolute_difference_as_percent_of_the_mean_size": 0.1, "mean_absolute_difference_in_changes_between_members_as_percent_of_their_mean_size": 15.2}, "PBEsol against r²SCAN": {"on_each_member's_sign": {"agree": 2, "disagree": 0}, "on_each_pair's_order": {"agree": 1, "disagree": 0}, "mean_difference": -0.175, "mean_absolute_difference_as_percent_of_the_mean_size": 0.1, "mean_absolute_difference_in_changes_between_members_as_percent_of_their_mean_size": 15.2}}}, {"quantity": "shift from free SiCl4's Cl bonded to Si, in eV", "methods_and_checks": ["Plane-wave PAW DFT in VASP 6.6.1, as the difference of total energies with and without a core hole, corrected on a surface for the hole's periodic images. Each functional takes the same structure, which r²SCAN+rVV10 in our DFT code relaxed, mostly from a learned potential's proposal. Each element's binding energies are tied to one measured line, so the functionals' agreement on their size shows little, and it's their changes between members that test them. The runs have a frozen core, and on our test molecules r²SCAN's 2p shifts of Al, Si, P and S were on average 6 to 7% larger than all-electron PySCF's, by up to 0.6 eV, and some metals' were off by as large a share or more. A small shift whose initial- and final-state parts nearly cancel can be off by a larger one. A member with unlike atoms of an element gives the sort that its note names. Unless the quantity names an element, that atom can be of another element from one member to the next, as the one that binds comes first. Outside metals each face has its own zero, its vacuum level, so a change of binding energy between faces includes that of their potentials, and spectra wouldn't show it as it stands. Members can differ in their site and coverage, and their own records have the known errors."], "members": [{"member": "bare Ru(0001)", "note": "2p3/2 of Cl in SiCl4, bonded to Si, and to Ru of the surface; counted from free SiCl4's Cl bonded to Si; its sort is unchecked against measurements", "r²SCAN": -0.93, "RPBE": -1.15, "PBEsol": -0.99}, {"member": "Ru(0001), with a quarter layer of O in hcp hollows (2×2)", "note": "2p3/2 of Cl in SiCl4, bonded to Si, and to Ru of the surface; counted from free SiCl4's Cl bonded to Si; its sort is unchecked against measurements", "r²SCAN": -1.23, "RPBE": -1.39, "PBEsol": -1.26}], "agreement": {"margin": 0.1, "all methods": {"on_each_member's_sign": {"agree": 2, "disagree": 0}, "on_each_pair's_order": {"agree": 1, "disagree": 0}}, "RPBE against r²SCAN": {"on_each_member's_sign": {"agree": 2, "disagree": 0}, "on_each_pair's_order": {"agree": 1, "disagree": 0}, "mean_difference": -0.19, "mean_absolute_difference_as_percent_of_the_mean_size": 17.6, "mean_absolute_difference_in_changes_between_members_as_percent_of_their_mean_size": 20.0}, "PBEsol against r²SCAN": {"on_each_member's_sign": {"agree": 2, "disagree": 0}, "on_each_pair's_order": {"agree": 1, "disagree": 0}, "mean_difference": -0.045, "mean_absolute_difference_as_percent_of_the_mean_size": 4.2, "mean_absolute_difference_in_changes_between_members_as_percent_of_their_mean_size": 10.0}}}, {"quantity": "shift from the substrate's own line, of a surface atom that the species has changed, in eV", "methods_and_checks": ["Plane-wave PAW DFT in VASP 6.6.1, as the difference of total energies with and without a core hole, corrected on a surface for the hole's periodic images. Each functional takes the same structure, which r²SCAN+rVV10 in our DFT code relaxed, mostly from a learned potential's proposal. Each element's binding energies are tied to one measured line, so the functionals' agreement on their size shows little, and it's their changes between members that test them. The runs have a frozen core, and on our test molecules r²SCAN's 2p shifts of Al, Si, P and S were on average 6 to 7% larger than all-electron PySCF's, by up to 0.6 eV, and some metals' were off by as large a share or more. A small shift whose initial- and final-state parts nearly cancel can be off by a larger one. A member with unlike atoms of an element gives the sort that its note names. Unless the quantity names an element, that atom can be of another element from one member to the next, as the one that binds comes first. Outside metals each face has its own zero, its vacuum level, so a change of binding energy between faces includes that of their potentials, and spectra wouldn't show it as it stands. Members can differ in their site and coverage, and their own records have the known errors."], "members": [{"member": "bare Ru(0001)", "note": "3d5/2 of surface Ru bonded to 9 Ru, and to Cl of the species; its sort is unchecked against measurements", "r²SCAN": -0.33, "RPBE": -0.32, "PBEsol": -0.28}, {"member": "Ru(0001), with a quarter layer of O in hcp hollows (2×2)", "note": "3d5/2 of surface Ru bonded to 9 Ru, and to Cl of the species; its sort is unchecked against measurements", "r²SCAN": -0.43, "RPBE": -0.4, "PBEsol": -0.36}], "agreement": {"margin": 0.1, "all methods": {"on_each_member's_sign": {"agree": 2, "disagree": 0}, "on_each_pair's_order": {"agree": 0, "disagree": 0, "too_close_to_tell": 1}}, "RPBE against r²SCAN": {"on_each_member's_sign": {"agree": 2, "disagree": 0}, "on_each_pair's_order": {"agree": 0, "disagree": 0, "too_close_to_tell": 1}, "mean_difference": 0.02, "mean_absolute_difference_as_percent_of_the_mean_size": 5.3, "mean_absolute_difference_in_changes_between_members_as_percent_of_their_mean_size": null}, "PBEsol against r²SCAN": {"on_each_member's_sign": {"agree": 2, "disagree": 0}, "on_each_pair's_order": {"agree": 0, "disagree": 0, "too_close_to_tell": 1}, "mean_difference": 0.06, "mean_absolute_difference_as_percent_of_the_mean_size": 15.8, "mean_absolute_difference_in_changes_between_members_as_percent_of_their_mean_size": null}}}]}